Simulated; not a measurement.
{"formula": "YCr3(BO3)4", "space_group": "R32", "property": "electronic permittivity and Born charges", "method": {"name": "HSE06 perturbation theory, with the ions held, on the structure from r²SCAN+U (U = 1 eV on Cr), in its magnetic order", "program": "dft", "known_error": "In our tests of HSE06 on 15 magnetic insulators, beside four in which it gave no value or didn't finish, the electronic permittivity was typically 6% from the measured one, and no crystal's mean error was much over 10%, except in two compounds of Eu, whose values were 20 and 51% too high."}, "notes": ["The indices and the reflectance, at normal incidence, hold well below the gap and above the vibrations, and the polarisability is by Clausius and Mossotti's relation. A single permittivity is a mean over directions, and the single index and the reflectance follow from the mean electronic permittivity. The principal indices are listed lowest first, and the birefringence is their spread.", "Tensors have x along a and y in the plane of a and b, and a Born tensor is that of the atom at its site's listed position, with a row for each direction of the field. An element's sites are numbered in the structure's order.", "The structure's stability wasn't tested in HSE06.", "The remaining notes are on the crystal's structure and ground state.", "In our tests on oxides, the gap in r²SCAN with a U missed measured ones by 0.5 eV on average, and was about as often too wide as too narrow.", "r²SCAN+U can choose the wrong magnetic order, or give one to a crystal that really has none."], "values": {"electronic_permittivity": 3.69, "refractive_index": 1.92, "principal_refractive_indices": [1.862, 1.949, 1.949], "birefringence": 0.087, "reflectance_below_the_gap": 0.099, "electronic_polarisability_Å3_per_formula_unit": 21.9, "electronic_permittivity_tensor": [[3.8, 0, 0], [0, 3.8, 0], [0, 0, 3.47]], "born_charges_e": [{"site": "Y", "mean": 3.88}, {"site": "Cr", "mean": 3.35, "tensor": [[3.29, 0, 0], [0, 3.16, 0.01], [0, -0.01, 3.61]]}, {"site": "B1", "mean": 2.6, "tensor": [[3.52, 0, 0], [0, 3.52, 0], [0, 0, 0.77]]}, {"site": "B2", "mean": 2.43, "tensor": [[3.1, 0, 0], [0, 3.16, 0.05], [0, 0.23, 1.04]]}, {"site": "O1", "mean": -1.99, "tensor": [[-2.95, 0, 0], [0, -1.49, -0.37], [0, -0.38, -1.53]]}, {"site": "O2", "mean": -1.98, "tensor": [[-3.06, 0, 0], [0, -1.37, -0.52], [0, -0.45, -1.52]]}, {"site": "O3", "mean": -1.99, "tensor": [[-2.76, -0.14, -0.37], [-0.19, -1.63, -0.5], [-0.39, -0.45, -1.58]]}]}, "structure": {"cell": {"a": 9.474, "c": 7.484}, "sites": [["Y", "3a", 0, 0, 0], ["Cr", "9d", 0.5547, 0, 0], ["B", "3b", 0, 0, 0.5], ["B", "9e", 0.4441, 0, 0.5], ["O", "9e", 0.5897, 0, 0.5], ["O", "9e", 0.8549, 0, 0.5], ["O", "18f", 0.0283, 0.2134, 0.1814]], "relaxed_in": "r²SCAN+U (U = 1 eV on Cr)", "starting_structure": "a guess, made by putting other elements into a known structure and scaling its cell"}, "ground_state": {"method": "r²SCAN+U", "program": "dft", "energy_above_hull_meV_per_atom": 14, "magnetic_order": "ferromagnetic"}, "run_times": {"this_property": ["HSE06 single point (20 atoms, 3×3×3 k-mesh, spin-polarised): 42 s on 16 vCPUs (Intel Xeon).", "HSE06 DFPT permittivity and Born charges with their ground state (20 atoms, 3×3×3 k-mesh, further k-points of its own for the field's response, spin-polarised): 3.1 min on 32 vCPUs (Intel Xeon).", "Together these used 1.8 vCPU-hours."]}}